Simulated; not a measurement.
{"formula": "Ho2Ru2O7", "space_group": "Fd-3m", "property": "orbital make-up of the electronic states", "method": {"name": "r²SCAN, with Löwdin's projections of the states", "program": "our DFT code", "known_error": "In our tests on 61 crystals, our DFT code and VASP agreed within 0.05 eV on a centre and 1 point on a share nine times in ten, but another choice of orbitals often changes a share by 10 to 60% of itself, and typically moves a centre by 0.1 eV, or by 0.3 for an early metal's d and 0.7 for a metal's p."}, "notes": ["Our DFT code projects the states on free atoms' orbitals, made orthogonal by Löwdin's method, and our own script averages over energy, so counts and shares are approximate.", "A shell's centre is the mean energy of the middle 80% of its filled states, over all its element's atoms, and its marks are the means around their 10% and 90% points. Its count includes its share of the bonds, so a formally empty shell has one too.", "What a shell has below the lowest energy that is counted, as in the 2s bands of N, O and F, is left out, so its count can be short.", "Energies are from the valence-band top, and states are counted down to −12 eV. A shell may have gaps between its marks, so its centre is a mean and needn't be a level. Weight in a distant band can pull a mark far out, and the centre too.", "The shares of the highest filled and the lowest empty state are means over any states that are degenerate with them. Those within 0.3 eV can differ, since a flatter band nearby can outweigh that state.", "The rest of the states lies in shells that aren't named, such as most elements' outer s, or in no orbital, as between the atoms. Most metals' empty p shells aren't projected on, so their neighbours' counts and shares take in part of that weight.", "The d shell of Ho is wide enough to take in part of the neighbours' states, so its weight in the filled states can be too high.", "The remaining notes are on the crystal's structure and ground state.", "Ho is calculated as trivalent, with its 4f electrons held in the core, so their moment and levels are left out. Its PAW file is pslibrary's, regenerated with an added f projector that was set by agreement with VASP.", "r²SCAN can choose the wrong magnetic order, or give one to a crystal that really has none."], "caution": "The crystal's structure or ground state is in some doubt; see the notes after the results.", "structure": {"origin_choice": 2, "cell": {"a": 10.108}, "sites": [["Ho", "16c", 0, 0, 0], ["Ru", "16d", 0.5, 0.5, 0.5], ["O", "8a", 0.125, 0.125, 0.125], ["O", "48f", 0.4125, 0.125, 0.125]], "relaxed_in": "r²SCAN", "starting_structure": "a measured one from the Crystallography Open Database"}, "values": {"filled_shells": {"Ho 5d": {"electrons_per_atom": 1.1, "centre_eV": -4.75, "lower_mark_eV": -6.7, "upper_mark_eV": -2.5}, "Ru 4d": {"electrons_per_atom": 5.8, "centre_eV": -3.62, "lower_mark_eV": -7.1, "upper_mark_eV": -0.5}, "O 2p": {"electrons_per_atom": 4.9, "centre_eV": -4.32, "lower_mark_eV": -6.8, "upper_mark_eV": -2.2}}, "shares_within_0.3_eV_of_the_valence_band_top_percent": {"Ru 4d": 75, "O 2p": 20, "Ho 5d": 1, "the rest": 3}, "shares_within_0.3_eV_of_the_conduction_band_bottom_percent": {"Ru 4d": 78, "O 2p": 17, "Ho 5d": 2, "the rest": 3}, "shares_of_the_highest_filled_state_percent": {"Ru 4d": 75, "O 2p": 21, "Ho 5d": 1, "the rest": 3}, "shares_of_the_lowest_empty_state_percent": {"Ru 4d": 81, "O 2p": 14, "Ho 5d": 1, "the rest": 3}}, "ground_state": {"method": "r²SCAN", "program": "our DFT code", "energy_above_hull_meV_per_atom": 0, "magnetic_order_without_4f_moments": "antiferromagnetic", "kind_of_order_is_decided_in_this_method": false}, "notes_on_the_results": {"notes": ["The remaining notes are on the crystal's structure and ground state.", "The magnetic order is undecided, since the states that were compared may fill their orbitals differently.", "In its magnetic order, a distortion shifts atoms by up to 0.02 Å, which is averaged out in the structure that is given.", "Without a U, the gap in r²SCAN of a compound with moments on an open d shell can be several times too narrow.", "The ground state leaves out spin–orbit coupling, which is strong on Ru, and can change or remove the moments, and with them the order and any gap."]}, "run_times": {"this_property": ["Our DFT code, r²SCAN single point with density of states (44 atoms, 48 k-points, 384-point k-mesh for the density of states, spin-polarised): 6.1 min on 16 vCPUs (AMD EPYC)."]}}